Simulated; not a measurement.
{"material": "amorphous SiO₂/largely crystalline HfO₂ with an oxide layer of 75% B and 25% Lu", "family": "dipole layers between amorphous silica and largely crystalline hafnia", "design": {"dopant": "Lu", "codopant": "B", "share": 75}, "added_cations_1e14_per_cm2": {"B": 5.44, "Lu": 1.81}, "method": "Learned potentials made this structure. NEP89 quenched the two films, and PET-MAD relaxed them, and then, with every mass set to 25 u, melted the middle of the stack at 5000 K, held it at 3200 K for 4.5 ps, cooled it to 1400 K in 9 ps and then to 100 K, and relaxed it. r²SCAN at 500 eV (PAW, Γ point, dipole correction) then relaxed it for up to 12 steps, towards 0.12 eV/Å. Atoms tagged 0 stayed where the potentials put them, and those tagged 2 moved as one body. The undoped stacks' and crystalline oxides' values were calculated beforehand in the DFT code, with the same PAW files. A threshold shift is the vacuum step of a blank, which is the same stack with a layer of HfO₂, less this stack's.", "check_against_measurements": "This method missed its check: for six elements, differences between mean shifts were 0.32 V off, where 0.25 was allowed and predicting no change gives 0.44. That supports a large change's direction, and not its size. The other quantities are unchecked. No measured shift was compared for B. No measured shift was compared for Lu.", "limits": "There is no silicon channel, gate metal or fixed charge, and the layer was put at the interface by hand. The potentials have no explicit long-range electrostatics. PET-MAD's energies favour large dipoles more than r²SCAN's do, so it probably exaggerates differences between layers. The slab's free faces can set its gap. The melt's height is fixed by an assumed volume for each oxide, which the added thickness mostly repeats.", "note": "This is one small glass. Its step scatters from glass to glass by 0.6 to 1.2 V, depending on the layer, so only the mean of many is a prediction. A state's shares are as the DFT code divides it among the atoms, and another division would give other shares.", "zero_of_the_shifts": "The blank only adds HfO₂ to HfO₂, which should shift nothing, yet its vacuum step lies 0.26 ± 0.05 V from that of the stack with no layer, for an unknown cause. So the zero of these shifts is unsure by about that much, and those from the blank were mostly more negative than the measured ones. This layer's mean shift is negative from the blank and positive from the stack with no layer, so the calculation doesn't show which way it moves a threshold.", "threshold_shift_of_all_cells_V": {"mean": -0.133, "standard_error": 0.079, "cells": 128, "mean_from_the_stack_with_no_layer": 0.132}, "r2SCAN": {"vacuum_step_hafnia_less_silica_eV": -1.427, "slab_gap_eV": 4.273, "highest_filled_state_shares": {"O": 0.94, "Si": 0.0, "Hf": 0.05, "B": 0.0, "Lu": 0.0}, "lowest_empty_state_shares": {"O": 0.39, "Si": 0.0, "Hf": 0.6, "B": 0.0, "Lu": 0.0}, "threshold_shift_V": -0.074, "largest_force_left_eV_per_angstrom": 0.113, "dopants": {"B": {"effective_coordination_number": 3.09, "oxygen_bond_angstrom": 1.393, "share_of_its_oxygens_on_Si": 0.24, "share_of_its_oxygens_on_Hf": 0.59}, "Lu": {"effective_coordination_number": 4.57, "oxygen_bond_angstrom": 2.17, "share_of_its_oxygens_on_Si": 0.33, "share_of_its_oxygens_on_Hf": 0.56}}, "Si_O_Si_bridges": 43, "oxygens_on_one_Si": 10, "O_O_bonds": 0}, "structure_from_the_learned_potentials": {"cell_angstrom": [10.5, 10.5, 29.0], "elements": "O Si O O O O Si O O O Si O O O Si O O Si O Si O Si O O O Si O Si Si O Si Si O O O O Si O O O O O Si O O O O O Si Si Si Si O O O O O O O O Si O O Si Si Si O O Si O Si O O Hf O Hf Hf Hf Hf O Hf O Hf Hf O O Hf O Hf O Hf O Hf O O Hf O O O Hf O Hf O O O O O O O O O O Hf O O O O O O O O O O O Hf Hf Hf O Hf O O Hf O O O O Hf O Hf O Hf O O O B O B O O B O O Lu O O O B O B O O O Lu B", "tags": "01010000100110100100010101110100001000111101111011010101101111101001001111221122122112121211222211111221222112212122211112221221111212111222212111111111111111111111", "positions_angstrom": [[2.121, 7.28, 5.328], [6.482, 8.636, 10.044], [10.264, 1.556, 8.063], [0.706, 3.675, 17.885], [2.691, 8.242, 7.817], [8.355, 8.876, 6.882], [4.831, 10.38, 6.212], [0.05, 10.174, 6.102], [7.895, 2.915, 11.766], [6.27, 8.581, 8.45], [0.687, 0.964, 6.839], [2.676, 9.258, 11.197], [1.549, 2.676, 9.97], [10.127, 7.461, 5.699], [1.364, 8.326, 11.275], [0.096, 8.623, 8.115], [5.405, 4.219, 6.478], [5.287, 5.853, 10.311], [1.073, 3.748, 7.668], [0.381, 2.865, 8.822], [3.674, 9.359, 5.633], [9.274, 2.438, 11.117], [3.021, 3.514, 5.805], [7.984, 9.075, 10.425], [0.8, 4.905, 5.344], [2.61, 5.484, 15.293], [3.934, 6.119, 16.064], [4.102, 1.975, 12.987], [0.868, 6.426, 5.912], [8.411, 9.827, 12.92], [1.425, 3.586, 6.092], [3.498, 0.993, 8.434], [4.831, 1.484, 5.737], [4.603, 10.494, 7.804], [9.185, 0.853, 10.842], [6.742, 6.724, 6.721], [9.913, 8.779, 6.652], [4.023, 2.496, 8.036], [3.515, 0.844, 10.02], [3.86, 6.02, 11.126], [0.792, 0.74, 17.718], [9.938, 2.595, 15.925], [6.857, 8.356, 6.964], [6.163, 7.166, 10.611], [1.672, 7.239, 12.412], [9.591, 3.297, 9.742], [6.122, 4.648, 10.955], [1.055, 6.288, 7.53], [2.606, 5.924, 12.202], [6.608, 3.776, 12.191], [1.317, 7.613, 8.42], [0.606, 9.727, 17.138], [0.813, 2.128, 5.689], [10.497, 9.147, 11.412], [2.126, 0.716, 7.582], [4.19, 0.424, 12.549], [2.694, 2.53, 12.456], [6.137, 9.443, 5.968], [8.581, 4.424, 15.27], [1.356, 7.357, 9.972], [3.946, 10.224, 11.105], [0.052, 2.706, 12.11], [1.658, 4.747, 11.633], [5.452, 5.758, 7.091], [9.004, 9.848, 11.442], [3.242, 7.932, 6.3], [4.287, 6.706, 6.484], [5.36, 9.6, 10.696], [4.372, 2.923, 6.493], [5.309, 5.519, 8.698], [1.506, 3.153, 11.542], [8.242, 7.686, 15.681], [1.003, 1.938, 19.842], [7.784, 5.664, 18.375], [2.619, 3.346, 21.651], [4.369, 4.76, 22.137], [4.639, 5.529, 17.909], [9.788, 3.25, 19.453], [4.368, 10.008, 22.15], [6.123, 5.872, 21.857], [6.067, 8.262, 19.577], [9.618, 3.343, 21.655], [0.868, 4.758, 22.137], [0.972, 5.741, 18.053], [5.974, 6.267, 19.168], [2.618, 0.62, 21.854], [9.679, 8.136, 19.587], [4.368, 8.634, 23.622], [2.661, 8.7, 19.459], [7.865, 3.385, 23.61], [5.861, 1.927, 16.541], [6.638, 1.54, 18.433], [9.62, 2.092, 23.239], [2.618, 8.594, 21.667], [4.365, 3.388, 23.608], [0.87, 10.006, 22.15], [7.88, 9.673, 19.993], [7.919, 4.244, 19.916], [4.178, 1.903, 19.88], [1.42, 2.484, 16.404], [4.412, 4.448, 19.998], [7.871, 4.758, 22.14], [0.868, 6.192, 23.668], [6.498, 9.11, 17.872], [4.369, 0.949, 23.667], [6.116, 3.348, 21.653], [6.116, 8.596, 21.667], [6.66, 3.08, 15.227], [1.388, 6.186, 16.138], [0.869, 0.948, 23.669], [0.872, 3.387, 23.608], [8.717, 3.866, 17.578], [2.619, 7.339, 23.246], [5.63, 3.736, 17.727], [7.874, 6.192, 23.671], [9.618, 0.615, 21.859], [6.121, 0.621, 21.857], [7.974, 7.188, 19.826], [5.988, 8.096, 15.234], [2.796, 5.045, 18.351], [0.752, 10.0, 19.866], [9.62, 5.87, 21.853], [9.617, 8.592, 21.666], [4.369, 6.194, 23.666], [5.756, 2.924, 19.689], [7.867, 10.006, 22.152], [6.119, 2.096, 23.238], [9.594, 6.487, 18.168], [2.651, 3.178, 19.408], [7.373, 0.563, 16.168], [4.237, 1.91, 14.649], [2.62, 2.097, 23.236], [4.406, 9.525, 20.064], [2.618, 5.873, 21.852], [4.052, 7.633, 18.397], [2.023, 9.031, 17.53], [7.907, 0.036, 18.136], [7.869, 0.947, 23.672], [9.62, 7.339, 23.246], [0.869, 8.634, 23.622], [6.121, 7.341, 23.248], [5.37, 2.792, 12.516], [7.864, 8.632, 23.624], [4.49, 0.227, 16.206], [6.97, 7.292, 15.877], [2.727, 8.913, 14.764], [0.398, 0.828, 19.201], [2.287, 0.701, 15.206], [9.447, 1.224, 19.094], [7.417, 4.071, 14.673], [3.057, 5.676, 13.73], [2.282, 3.902, 15.374], [4.133, 8.396, 16.263], [3.03, 2.374, 17.579], [1.114, 7.327, 19.478], [6.61, 6.253, 16.733], [9.099, 3.586, 16.254], [0.523, 9.688, 15.509], [1.841, 9.823, 15.068], [7.02, 4.65, 13.491], [9.678, 9.236, 17.786], [0.734, 4.612, 20.045], [7.675, 9.441, 14.766], [3.67, 0.869, 15.357]]}, "structure_after_r2SCAN": {"cell_angstrom": [10.5, 10.5, 29.0], "elements": "O Si O O O O Si O O O Si O O O Si O O Si O Si O Si O O O Si O Si Si O Si Si O O O O Si O O O O O Si O O O O O Si Si Si Si O O O O O O O O Si O O Si Si Si O O Si O Si O O Hf O Hf Hf Hf Hf O Hf O Hf Hf O O Hf O Hf O Hf O Hf O O Hf O O O Hf O Hf O O O O O O O O O O Hf O O O O O O O O O O O Hf Hf Hf O Hf O O Hf O O O O Hf O Hf O Hf O O O B O B O O B O O Lu O O O B O B O O O Lu B", "tags": "01010000100110100100010101110100001000111101111011010101101111101001001111221122122112121211222211111221222112212122211112221221111212111222212111111111111111111111", "positions_angstrom": [[2.121, 7.28, 5.328], [6.53, 8.596, 10.032], [10.264, 1.556, 8.063], [0.896, 3.295, 17.741], [2.691, 8.242, 7.817], [8.355, 8.876, 6.882], [4.831, 10.38, 6.212], [0.05, 10.174, 6.102], [7.86, 2.704, 11.692], [6.27, 8.581, 8.45], [0.687, 0.964, 6.839], [2.691, 9.214, 11.188], [1.541, 2.609, 9.965], [10.127, 7.461, 5.699], [1.423, 8.226, 11.28], [0.096, 8.623, 8.115], [5.405, 4.219, 6.478], [5.389, 5.809, 10.31], [1.073, 3.748, 7.668], [0.381, 2.865, 8.822], [3.674, 9.359, 5.633], [9.306, 2.362, 11.098], [3.021, 3.514, 5.805], [8.033, 9.07, 10.355], [0.8, 4.905, 5.344], [2.807, 5.186, 15.231], [4.184, 5.744, 15.966], [4.117, 1.902, 12.974], [0.868, 6.426, 5.912], [8.451, 9.725, 12.852], [1.425, 3.586, 6.092], [3.498, 0.993, 8.434], [4.831, 1.484, 5.737], [4.603, 10.494, 7.804], [9.351, 0.772, 10.828], [6.742, 6.724, 6.721], [9.913, 8.779, 6.652], [4.023, 2.496, 8.036], [3.54, 0.805, 10.016], [3.971, 5.97, 11.122], [1.024, 0.312, 17.605], [10.155, 2.154, 15.783], [6.857, 8.356, 6.964], [6.289, 7.112, 10.598], [1.794, 7.14, 12.4], [9.591, 3.275, 9.748], [6.253, 4.614, 10.949], [1.055, 6.288, 7.53], [2.714, 5.819, 12.172], [6.65, 3.655, 12.158], [1.317, 7.613, 8.42], [0.885, 9.293, 17.035], [0.813, 2.128, 5.689], [10.534, 9.003, 11.433], [2.126, 0.716, 7.582], [4.246, 0.364, 12.51], [2.661, 2.398, 12.488], [6.137, 9.443, 5.968], [8.821, 4.026, 15.176], [1.394, 7.294, 9.958], [3.971, 10.164, 11.077], [0.046, 2.714, 12.11], [1.763, 4.664, 11.571], [5.452, 5.758, 7.091], [9.082, 9.771, 11.392], [3.242, 7.932, 6.3], [4.287, 6.706, 6.484], [5.371, 9.506, 10.691], [4.372, 2.923, 6.493], [5.309, 5.519, 8.698], [1.526, 3.08, 11.541], [8.505, 7.258, 15.549], [1.283, 1.495, 19.713], [8.058, 5.208, 18.27], [2.917, 2.852, 21.553], [4.667, 4.266, 22.039], [4.907, 5.094, 17.778], [10.067, 2.799, 19.335], [4.667, 9.513, 22.052], [6.421, 5.378, 21.758], [6.345, 7.797, 19.475], [9.916, 2.848, 21.557], [1.167, 4.263, 22.039], [1.276, 5.322, 18.0], [6.251, 5.805, 19.054], [2.917, 0.126, 21.756], [9.95, 7.676, 19.492], [4.666, 8.139, 23.524], [2.933, 8.268, 19.376], [8.163, 2.89, 23.512], [6.191, 1.528, 16.424], [6.937, 1.107, 18.334], [9.918, 1.597, 23.141], [2.916, 8.1, 21.569], [4.663, 2.894, 23.51], [1.168, 9.512, 22.052], [8.171, 9.203, 19.89], [8.2, 3.786, 19.822], [4.486, 1.443, 19.747], [1.635, 2.116, 16.277], [4.7, 3.989, 19.898], [8.169, 4.264, 22.042], [1.166, 5.698, 23.57], [6.748, 8.677, 17.771], [4.668, 0.455, 23.569], [6.414, 2.854, 21.555], [6.414, 8.101, 21.569], [6.944, 2.631, 15.044], [1.64, 5.906, 16.119], [1.168, 0.454, 23.571], [1.17, 2.892, 23.51], [8.922, 3.383, 17.465], [2.917, 6.845, 23.148], [5.898, 3.294, 17.601], [8.172, 5.698, 23.572], [9.917, 0.121, 21.761], [6.419, 0.126, 21.758], [8.24, 6.734, 19.728], [6.24, 7.659, 15.153], [3.082, 4.546, 18.214], [1.035, 9.556, 19.76], [9.918, 5.376, 21.754], [9.915, 8.097, 21.567], [4.667, 5.699, 23.568], [6.053, 2.486, 19.579], [8.166, 9.511, 22.054], [6.417, 1.602, 23.139], [9.876, 6.001, 18.119], [2.95, 2.703, 19.305], [7.685, 0.14, 16.097], [4.364, 1.737, 14.616], [2.918, 1.602, 23.138], [4.696, 9.064, 19.973], [2.916, 5.378, 21.754], [4.313, 7.175, 18.318], [2.313, 8.628, 17.451], [8.187, -0.407, 18.05], [8.167, 0.452, 23.574], [9.919, 6.844, 23.148], [1.167, 8.139, 23.524], [6.419, 6.847, 23.15], [5.309, 2.802, 12.451], [8.162, 8.138, 23.526], [4.812, -0.099, 15.973], [7.24, 6.848, 15.763], [3.053, 8.548, 14.697], [0.67, 0.383, 19.088], [2.549, 0.332, 15.093], [9.712, 0.776, 19.016], [7.648, 3.712, 14.578], [3.165, 5.464, 13.672], [2.455, 3.608, 15.304], [4.43, 8.027, 16.207], [3.224, 1.919, 17.463], [1.402, 6.888, 19.417], [6.89, 5.806, 16.619], [9.327, 3.149, 16.139], [0.829, 9.272, 15.41], [2.144, 9.444, 14.976], [7.162, 4.419, 13.496], [9.962, 8.777, 17.683], [1.049, 4.126, 19.95], [7.88, 9.045, 14.678], [3.917, 0.586, 15.229]]}, "run_times": ["melt and quench of 2 cells with the learned potential PET-MAD, 64 runs (164 atoms): 1,990 to 3,538 s each on 4 vCPUs (AMD EPYC, Intel Xeon).", "r²SCAN relaxation, 128 runs (164 atoms): 103 to 1,039 s each on 16 vCPUs (AMD EPYC, Intel Xeon).", "HSE06 single point, 4 runs (164 atoms): 439 to 869 s each on 16 vCPUs (AMD EPYC, Intel Xeon)."]}